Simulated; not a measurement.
{"formula": "Na2Mg(CO3)2", "space_group": "R-3", "property": "the elastic constants, and the bulk, shear and Young's moduli", "method": {"name": "small strains, starting from the crystal as relaxed in AM05", "program": "VASP 6.6.1", "run_in": "AM05", "as_run": ["VASP strained the relaxed crystal, in AM05."], "by_quantity": ["bulk modulus: AM05, Hill's mean"], "in_general": "The cell is strained slightly along each independent direction, its atoms are relaxed, and the elastic constants are read from the stresses, in the ground state's own method and magnetic order. The moduli are Hill's means for a dense polycrystal at 0 K. They say how a perfect crystal gives at first, and nothing of when it yields or breaks. Our DFT code, VASP or ABINIT gives the forces and stresses, and our own scripts fit the constants to them. Outside our DFT code they also relax the atoms, and they correct VASP's stress for its cutoff."}, "notes": ["VASP strained the relaxed crystal, in AM05."], "caution": "Some of these results are doubtful; see the notes after them.", "structure": {"cell": {"a": 4.97, "c": 16.509}, "sites": [["Na", "6c", 0, 0, 0.2006], ["Mg", "3a", 0, 0, 0], ["C", "6c", 0, 0, 0.4091], ["O", "18f", 0.0441, 0.4529, 0.2563]], "relaxed_in": "AM05", "starting_structure": "a measured one from the Crystallography Open Database"}, "values": {"bulk_modulus_in_GPa": 62, "shear_modulus_in_GPa": 35, "Young's_modulus_in_GPa": 88}, "notes_on_the_results": {"notes": ["Elastic constants in GPa (atoms relaxed under strains of about 1%, x along a and y in the plane of a and b): C₁₁ = 164, C₁₂ = 42.4, C₁₃ = 22.3, C₃₃ = 85.9, C₄₄ = 19.3, C₁₄ = −11.9, C₁₅ = 4.2.", "A polycrystal, by Hill's mean: bulk modulus 61.6 GPa, shear modulus 34.7 GPa, Young's modulus 87.5 GPa, Poisson's ratio 0.26. The crystal is so anisotropic that the mean is only a rough guide, since Reuss's and Voigt's bounds put the shear modulus between 27.6 and 41.7 GPa."]}, "run_times": {"this_calculation": ["The learned potential PET-OMat, finite-difference Hessian to precondition DFT's relaxation, 5 runs (11 atoms): 8 to 9 s each on 4 vCPUs (Intel Xeon), summing to 43 s.", "VASP, AM05 relaxation in a fixed cell for the elastic constants, 5 runs (11 atoms, 196 k-points): from 95 s (3 steps) to 3.9 min (4 steps) on 16 vCPUs (AMD EPYC), summing to 14 min.", "Together these used 3.9 vCPU-hours."]}}